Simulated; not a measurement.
{"formula": "Ni3Rh2", "space_group": "Immm", "property": "optical response and colour of a metal", "method": {"name": "r²SCAN", "program": "dft", "known_error": "In our tests on 21 metals, its reflectance near 633 nm missed the measured one by 4 percentage points in the median, but by 19 to 28 in copper, TiN and AuAl₂, and in an earlier test by 38 in VN."}, "notes": ["The spectrum is that of independent particles, without local fields or spin–orbit coupling. The free electrons' damping isn't calculated, but taken as 0.1 eV. The transitions between bands are smeared by 0.1 eV, and their lifetimes, which would smooth peaks and dips, are left out.", "A reflectance is a flat surface's at normal incidence, and the colour is that of its mirror reflection in daylight. They and ε are means over polarisations. The film is free-standing and has that mean ε, and the sunlight is AM1.5G. The sphere is far smaller than the wavelength, and a value for a range is a mean over photon energy.", "These are the figures of the magnetic order that is given, and can change much with that order. The plasma energy and colour can be far off if the moments are false.", "The lowest plasmon is taken as the first energy at which ε₁ rises through zero with an ε₂ under 2, or under 5 if that zero is sharp.", "The remaining notes are on the crystal's structure and ground state.", "r²SCAN can give a metal moments that are too large, or that the real one lacks, and can choose the wrong order."], "caution": "The crystal's structure or ground state is in some doubt; see the notes after the results.", "values": {"unscreened_plasma_energy_of_free_electrons_eV": 6.15, "least_unscreened_plasma_energy_over_polarisations_eV": 5.07, "polarisation_of_plasmon_and_onset": "along a", "lowest_plasmon_eV": null, "interband_onset_eV": null, "reflectance_percent": {"450 nm": 70, "550 nm": 70, "633 nm": 72, "650 nm": 72}, "permittivity_at_633_nm": {"ε1": -17, "ε2": 31}, "interband_ε2": {"0.5 eV": 83, "0.75 eV": 70, "1 eV": 56, "1.25 eV": 49, "1.5 eV": 41, "2 eV": 29, "3 eV": 14, "5 eV": 4.7}, "plasmonic_quality_−ε1/ε2_at_633_nm": 0.57, "colour_CIELAB": {"L*": 87, "a*": 0, "b*": 1, "C*": 1}, "sunlight_absorbed_by_an_opaque_piece_percent": 26, "daylight_through_a_10_nm_film_percent": 14, "width_of_hyperbolic_range_eV": 0.0, "absorption_of_a_small_sphere_in_water_um2_per_um3": {"400 to 700 nm": 10, "700 to 1350 nm": 2.8}, "mean_interband_ε2_from_800_to_2500_nm": 58}, "structure": {"cell": {"a": 2.602, "b": 3.61, "c": 12.872}, "sites": [["Ni", "2a", 0, 0, 0], ["Ni", "4i", 0, 0, 0.2006], ["Rh", "4i", 0, 0, 0.3968]], "relaxed_in": "r²SCAN", "starting_structure": "a calculated one from the Alexandria database"}, "ground_state": {"method": "r²SCAN", "program": "dft", "energy_above_hull_meV_per_atom": 18, "magnetic_order": "ferromagnetic"}, "notes_on_the_results": {"notes": ["The free electrons' plasma energy is 6.15 eV (7.0 along a, 6.2 along b and 5.1 along c). The plasmon is given for light polarised along a, where the crystal conducts best. That polarisation's ε₁ first rises through zero at 8.67 eV, but with an ε₂ of 2.3 that is too damped to count as a plasmon. With such a loss a zero counts only if its width is under a fifth of its energy, and this one's width is 5.23 eV. That polarisation has no plasmon up to 24 eV.", "For light polarised along a, the ε₂ of the transitions between bands is already over 1 at 0.3 eV, the lowest energy that is looked at, so no onset is given.", "The absorption of a small sphere of it in water has no strong, clear peak between 0.5 and 5 eV, but rises to 112 μm² per μm³ by 5 eV. The sphere's plasmon needs ε₁ near −3.5 and a small ε₂.", "The remaining notes are on the crystal's structure and ground state.", "The ground state leaves out spin–orbit coupling, which is strong on Rh, and can change or remove the moments, and with them the order and any gap."]}, "run_times": {"this_property": ["r²SCAN single point with independent-particle optics (5 atoms, 1,620 k-points, 810-point k-mesh for the optics, 96 bands, k·p interpolation between the k-points, spin-polarised): 3.2 min on 4 vCPUs (AMD EPYC)."]}}